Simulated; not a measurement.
{"formula": "Na2LiLaBr6", "space_group": "R3", "property": "effective masses", "method": {"name": "r²SCAN+rVV10 without spin–orbit coupling or phonons, as the bare bands' conductivity masses, averaged over each edge's carriers at 300 K", "program": "The DFT code and BoltzTraP2 26.3.1"}, "notes": ["A carrier's mass is the harmonic mean over directions.", "The distance to the next band is the least at one k-point, among the states within 0.1 eV of the edge.", "A density-of-states mass gives the effective density of states at 300 K, and can lie under the conductivity mass where a band isn't parabolic.", "Values are capped at 50 mₑ. A heavier mass is only rough, and the interpolation's noise can make it far too light.", "Coordinates of k are in the reciprocal axes of the conventional cell.", "The remaining notes are on the crystal's structure and ground state.", "The gap of a halide in r²SCAN+rVV10 is typically 25 to 35% too narrow, by our tests."], "caution": "Some of these results are doubtful; see the notes after them.", "values": {"electron_mass_mₑ": "over 50", "electron_masses_by_direction_mₑ": {"in the ab plane": "over 50", "along c": "over 50"}, "electron_density_of_states_mass_mₑ": 45, "effective_density_of_conduction_states_at_300_K_per_cm3": 7.5e+21, "conduction_bottom_at": "zone-boundary point k = (0.5, 0, 0.5)", "distance_to_the_next_conduction_band_eV": 0.03, "hole_mass_mₑ": 5.3, "hole_masses_by_direction_mₑ": {"in the ab plane": 6.9, "along c": 3.6}, "hole_density_of_states_mass_mₑ": 7.1, "effective_density_of_valence_states_at_300_K_per_cm3": 4.8e+20, "valence_top_at": "Γ", "distance_to_the_next_valence_band_eV": 0.01}, "structure": {"cell": {"a": 7.257, "c": 19.683}, "sites": [["Na", "3a", 0, 0, 0], ["Na", "3a", 0, 0, 0.4993], ["Li", "3a", 0, 0, 0.1992], ["La", "3a", 0, 0, 0.6948], ["Br", "9b", 0.0271, 0.6874, 0.2663], ["Br", "9b", 0.0378, 0.3614, 0.7712]], "relaxed_in": "r²SCAN+rVV10", "starting_structure": "a calculated one from the Alexandria database"}, "ground_state": {"method": "r²SCAN+rVV10", "program": "dft", "energy_above_hull_meV_per_atom": 59, "magnetic_order": "none"}, "notes_on_the_results": {"notes": ["The conduction band comes within 0.02 eV of its bottom at Γ too.", "Electrons, whose edge lies at the zone-boundary point k = (0.5, 0, 0.5): 640 mₑ in the ab plane and 1200 along c, with a harmonic mean of 760. Their band comes within 0.02 eV of that edge at Γ, where the gap counts as direct. Their density-of-states mass, with all bands and valleys, is 44.7 mₑ. At the edge's own wavevector, the next band lies 0.06 eV higher. Among the states within 0.1 eV of the edge, that vertical distance falls to about 0.03 eV.", "HSE06 puts the conduction bottom at zone-boundary point k = (0, 0.5, 1), so the electrons' masses may differ from these."], "on_the_method": {"known_error": "We have no test on bands as narrow as its electrons' and holes', whose masses depend strongly on the functional, and whose real carriers often hop as small polarons."}}, "run_times": {"this_property": ["r²SCAN+rVV10 single point with band energies, 5 runs (10 atoms, 50 k-points): from 7 s (bands at 40 k-points) to 70 s (bands at 320 k-points) on 16 vCPUs (Intel Xeon), summing to 2.2 min.", "r²SCAN+rVV10 single point with band energies (10 atoms, 50 k-points, bands at 1 k-point): 10 s on 4 vCPUs (Intel Xeon).", "BoltzTraP2, band interpolation and Boltzmann transport (10 atoms, 15 bands, 320 irreducible k-points): 10 s on 4 vCPUs (AMD EPYC).", "Together these used 36 vCPU-minutes."]}}